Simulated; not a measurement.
{"film": "amorphous InGaZnO₄ of low density (5.24 g/cm³)", "defect": "one added H", "method": "Plane-wave PAW DFT in VASP 6.6.1, with the potentials In_d, Ga_d_GW, Zn, O and H, at 450 eV, in a periodic amorphous cell of about 72 metal atoms, made self-consistent at the one k-point (¼, ¼, ¼). Each run begins with a rough one in PBEsol, which in a charged cell gives a BRMIX warning, as it starts from neutral atoms. Every run is a single point at a structure that r²SCAN relaxed in our DFT code, in a cell that a learned potential had quenched. A defect's structure is a minimum from a search about one site. It needn't be the lowest there, nor its charge the stable one. The cell has one defect for about 100 O, and a uniform background cancels any charge. Its O are matched to the perfect film's by the least movement, which also names any vacant site, and a distance from the defect is from the nearest of that site and its H. r²SCAN and LAK are meta-GGAs, and HSE06 is a screened hybrid. A quadrupole coupling, as NMR sees it, is C_Q = eQV_zz/h, where V_zz is the largest principal value in size of the electric field gradient at the nucleus, with the atoms at rest and no spin. η is that tensor's asymmetry, from 0 to 1, and near 1 the sign of C_Q means little. Q is 2.85783 for ²H, −25.58 for ¹⁷O, 772 for ¹¹⁵In, 107 for ⁷¹Ga and 122 for ⁶⁷Zn, in mb (Pyykkö, Mol. Phys. 116, 1328, 2018), the last good to 8%. The cores are frozen, so their polarisation is left out. The atoms described are any H, any hydroxyl's O, the nearest metal to any H on metal and, where electrons are trapped, the nearby metal or pair of metals whose spheres gain most s electrons in r²SCAN. Beside an H, those must also match the metals that hold the electrons in our DFT code. If that leaves no O or no metal, the most changed one is added, which is that within 4 Å whose 1s level the defect moves most, up or down. In, Ga and Zn count as bonded to O within 2.65, 2.35 and 2.5 Å, and to H within 2.45, 2.2 and 2.25, and H to O within 1.3.", "film's_making": "The film is modelled by 8 cubic, periodic and stoichiometric cells of 168 atoms, with no surface and no hydrogen of their own. A learned potential cooled each from a melt, at 10 K/ps from 1,900 to 700 K, in a swollen box that it then released, which left it less dense, with wider voids. r²SCAN relaxed the cells to zero pressure, though a cube keeps a shear stress of about 1 GPa, and aged them: it put a vacancy (neutral, and +2) or a proton at each O, or a hydride beside each metal atom, relaxed, undid that and relaxed again, and kept any form that was over 0.04 eV lower with no O–O or metal–metal bond. A wider search can still find lower ones. A sputtered or ALD film isn't made so, and its structure may differ.", "known_errors": "Against PySCF's r²SCAN with all electrons in 11 small molecules, the gradients at In, Ga and Zn were on average 10 to 12% too small with the usual potentials, and 2 to 4% with semicore ones, which free the next s and p shells. With either they were about 4% too small at O, and 3% too large at H. In four cells of amorphous InGaZnO₄, semicore potentials raised In's by 10%, Ga's by 9% and Zn's by 4%. No value here is corrected for that. In five defects' cells with the usual potentials, a cutoff of 600 eV or four k-points moved an element's in r²SCAN by under 1% on average. No larger cell was tried, and no second code has repeated a film.", "lab_check": "Against seven measured couplings of Zn, Ga and O in crystalline oxides and hydroxides, r²SCAN's median miss was 20%, which misses our bar of 15%, LAK's 20% and HSE06's 18%. r²SCAN's were 20 to 26% too small at three Ga, 43% at the one Zn, and up to 17% too large at three O. With semicore potentials, which we tried afterwards, its median miss was 18%. We found none at In or H, or in a film.", "series": "Quadrupole couplings: added H atoms in amorphous InGaZnO₄ of low density (5.24 g/cm³)", "cell": {"name": "cell 2, site 117", "atoms_with_no_defect": "In24 Ga24 Zn24 O96", "side_Å": 13.11, "film's_density_g/cm³": 5.24}, "charge": "−1", "hydrogen_is": "a hydroxyl", "atoms_within_4_Å_of_the_defect_or_described_below,_by_their_numbers_in_this_cell,_xyz_in_Å": "H 168: 0.00 0.00 0.00; O 163: -0.34 -0.19 -0.89; O 72: 0.48 0.93 1.72; Ga 28: -1.11 1.32 -1.68; Zn 54: 1.16 -0.96 -1.99; O 132: -1.85 1.78 0.04; O 117: 2.50 -0.27 -0.55; Ga 40: -0.32 2.42 0.93; Zn 62: -0.64 -0.62 2.49; O 85: 0.25 -2.09 1.70; O 106: 1.20 2.68 -0.19; Zn 66: -2.87 0.23 0.83; In 4: 2.18 -1.96 0.75; O 104: 1.09 -2.68 -0.97; In 7: 2.66 1.45 0.54; O 129: 1.12 0.70 -3.17; In 5: -0.50 -3.51 0.41; O 158: -2.36 0.18 2.68; O 105: -1.72 0.52 -3.18; O 102: -0.63 3.05 -2.12; In 8: -3.30 -2.23 -0.40", "about_this_form": ["Its H is bonded as at charge +1, and metals nearby trap the two further electrons. Except in Ga-rich films with no In, such forms nearly always lie over their site's form at +1 in HSE06, even with the Fermi level at the conduction edge.", "The film doesn't go back once this defect is undone, so its changes include a lasting rearrangement."], "nuclei": [{"nucleus": "²H of atom 168", "is": "a hydroxyl's H", "neighbours_(and_how_many_O_each_metal_has)": "nearest O at 0.968 and 2.02 Å; its O has Ga at 1.87 Å (4 O), Zn at 2.01 Å (5 O)", "C_Q_MHz": {"r²SCAN": 0.28, "LAK": 0.28, "HSE06": 0.282}, "η": {"r²SCAN": 0.06, "LAK": 0.07, "HSE06": 0.06}}, {"nucleus": "¹⁷O of atom 163", "is": "a hydroxyl's O", "neighbours_(and_how_many_O_each_metal_has)": "Ga at 1.87 Å (4 O), Zn at 2.01 Å (5 O); H at 0.968 Å", "from_the_defect_Å": 0.97, "in_the_perfect_film": "Zn at 2.00 Å (4 O), In at 2.01 Å (5 O), In at 2.18 Å (6 O)", "moved_from_there_Å": 2.72, "in_the_perfect_film_in_r²SCAN": {"C_Q_MHz": 5.67, "η": 0.05}, "C_Q_MHz": {"r²SCAN": -6.75, "LAK": -7.0, "HSE06": -6.78}, "η": {"r²SCAN": 0.67, "LAK": 0.62, "HSE06": 0.68}}, {"nucleus": "¹¹⁵In of atom 8", "is": "a metal with a share of the trapped electrons", "neighbours": "O at 2.08, 2.30, 2.40 and 2.42 Å; nearest metal Zn at 2.78 Å", "from_the_defect_Å": 4.0, "in_the_perfect_film": "O at 2.01, 2.02, 2.15, 2.19 and 2.21 Å; nearest metal Zn at 3.01 Å", "moved_from_there_Å": 0.36, "s_electrons_gained_in_r²SCAN": 0.19, "in_the_perfect_film_in_r²SCAN": {"C_Q_MHz": -355, "η": 0.85}, "C_Q_MHz": {"r²SCAN": -456, "LAK": -461, "HSE06": -481}, "η": {"r²SCAN": 0.49, "LAK": 0.47, "HSE06": 0.47}}], "other_atoms_within_4_Å": {"columns": "the atom (and its neighbours), its distance from the defect in Å, C_Q in MHz in the perfect film in r²SCAN, the same here in r²SCAN, LAK and HSE06, and η here in r²SCAN", "rows": ["O 72 (In2GaZn) 2.02 -2.80 -3.19 -3.07 -3.29 0.52", "Ga 28 (4 O) 2.41 20.5 36.2 36.2 37.1 0.09", "Zn 54 (5 O, was 4 O) 2.49 53.7 23.0 23.7 23.2 0.19", "O 132 (Ga2Zn) 2.57 5.71 4.68 4.49 4.78 0.72", "O 117 (In2Zn2) 2.57 -2.63 -2.86 -2.69 -2.99 0.87", "Ga 40 (4 O) 2.61 18.2 19.4 19.6 20.2 0.87", "Zn 62 (4 O) 2.65 -25.9 -23.8 -24.0 -25.2 0.53", "O 85 (In2Zn, was In2Zn2) 2.71 2.16 3.98 3.69 4.17 0.47", "O 106 (InGa2) 2.94 4.87 4.82 4.42 5.06 0.34", "Zn 66 (3 O, was 4 O) 2.99 -8.8 -13.2 -13.0 -13.6 0.49", "In 4 (6 O) 3.03 -158 -108 -107 -115 0.95", "O 104 (In3Zn) 3.05 1.80 1.66 1.63 1.70 0.18", "In 7 (5 O) 3.07 -189 -217 -215 -231 0.72", "O 129 (Ga2Zn) 3.43 4.02 -3.97 -3.75 -4.15 0.59", "In 5 (5 O, was 6 O) 3.57 99 -244 -243 -258 0.89", "O 158 (GaZn2) 3.57 -3.35 4.45 4.14 4.63 0.97", "O 105 (Ga2Zn) 3.65 5.00 5.67 5.28 5.86 0.51", "O 102 (Ga2Zn) 3.77 4.34 5.40 5.10 5.50 0.22"]}, "run_times": ["r²SCAN ground state, with core levels and field gradients, in VASP, 2 runs (168 to 169 atoms): 935 to 1,088 s each on 16 vCPUs (AMD EPYC, Intel Xeon).", "LAK ground state, with core levels and field gradients, in VASP (169 atoms): 627 s on 16 vCPUs (Intel Xeon).", "HSE06 ground state, with core levels and field gradients, in VASP (169 atoms): 2,809 s on 16 vCPUs (AMD EPYC)."]}